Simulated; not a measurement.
{"property": "adsorption energy", "adsorbate": "AlMe2F", "adsorbate_name": "fluorodimethylaluminium", "adsorbate_formula": "C2H6AlF", "surface": "bare Cu(111)", "series": ["Adsorption of compounds of Al on bare Cu(111), changing the ligands", "Adsorption of AlMe2F on the metals, nitrides and oxides that meet in selective deposition, changing the surface"], "definition": "The energy of the slab with one adsorbate, less those of the relaxed clean slab and the free adsorbate, so that a negative one means binding. It has no zero-point, thermal or spin–orbit term.", "method": "Plane-wave PAW DFT, with a dipole correction and Gaussian smearing of 0.2 eV, extrapolated to none. r²SCAN+rVV10 relaxed the slabs at a cutoff of 570 eV with a shifted 2×2 mesh, and their energies are single points with a shifted 4×4 mesh. rev-vdW-DF2 and vdW-DF2 each relaxed the lowest structure and its references again, with no search of its own (so a looser form may be lower in it) and with the slab scaled to its own lattice, at 510 eV (570 for vdW-DF2). The free adsorbate is in a box, at Γ with 0.01 eV of smearing, relaxed from a conformer that the learned potential OrbMol chose. The DFT code's cutoffs are the middle of a smooth edge, and its single points have its search for lower electronic states. The slab's runs have no spin.", "slab": "The slab was cut from the bulk crystal, with 4 atomic layers. The lowest 2 are held at the bulk's places. Its cell has 64 Cu, and one adsorbate on one side, which is 1.14 per nm².", "search": "The learned potential PET-MAD with D3 and another learned potential proposed poses from 240 starts and 48 further moves. DFT took a few steps in 10 trials, and went on to relax 4. The search was for the whole molecule, and didn't look for its reactions, whose products may lie much lower. Starts were put in contact, so a barrier may lie between the gas and a structure here.", "known_errors": "Against 16 measured energies of NH₃ and small organic molecules on Cu, Ag, Au and Pt, r²SCAN+rVV10 failed our check. It missed them by 0.22 eV on average (31% of their mean), always binding too strongly, and changes between like cases by 0.22 eV (42%). The other methods' errors in the energies were 11% in rev-vdW-DF2, 34% in vdW-DF2 and 55% in RPBE (4 cases). None of those adsorbates had Al or F. Against the RPA on its own structures, on Cu, Ru, Mo and TiN, r²SCAN+rVV10 bound molecules more strongly by 0.42 eV on average (44%, in 38 cases), and atoms and radicals by 0.45 eV (12%, in 17). rev-vdW-DF2 did so by 21% and 13%. In 70 random cases, two searches that were at least as thorough as this one differed by over 0.05 eV in five (by up to 1.2 eV, or about 50%), and in a sixth only one of them found a minimum with the molecule whole. So a lower structure is missed in a few per cent or more. In 25 cases, 1.3 to 2 times the area moved the energy by 0.02 eV on average (1%), and 0.19 at most. On ten metallic faces two more held layers moved CO's and O's energies by 0.06 eV on average (2%), and by 0.13 at most.", "notes": ["The energies count from a single molecule, but its vapour can be largely dimers or larger clusters, from which it would bind less strongly."], "adsorption_energy_eV": {"r²SCAN+rVV10": -1.06, "rev-vdW-DF2": -0.75, "vdW-DF2": -0.45}, "agreement": "The 3 functionals agree on the sign. They span 0.61 eV, or 58% of r²SCAN+rVV10's value.", "log10_of_the_desorption_rate_per_s": {"about": "Only an estimate, which takes the binding energy for the barrier. Its prefactor of 1e16 per second is assumed, and could be off by two or three powers of ten. Each 0.1 eV of error in the energy is about another, and r²SCAN+rVV10 mostly binds too strongly, so the true rate is probably higher, and may lie outside the range. A reaction may come first.", "150 °C": {"r²SCAN+rVV10": 3, "range_over_the_functionals": [3, 11]}, "300 °C": {"r²SCAN+rVV10": 7, "range_over_the_functionals": [7, 12]}}, "in_r²SCAN+rVV10": {"geometry": {"about": "A bond here is a distance within 0.4 Å of the sum of two covalent radii, or 0.3 Å with H.", "binding": "Its Al is bonded to 2 Cu of the surface; its F is bonded to 1 Cu of the surface.", "bonds_to_the_surface": {"adsorbate Al (which had bonds to 2 C and 1 F) to surface Cu": {"ang": [2.67, 2.67], "bond_index_ICOBI": [0.21, 0.21]}, "adsorbate F (which had bonds to 1 Al) to surface Cu": {"ang": [2.17], "bond_index_ICOBI": [0.07]}}, "height_of_its_lowest_F_over_the_outermost_Cu_ang": 2.25, "its_most_changed_bonds_free_and_adsorbed_ang": {"Al–F": [[1.656, 1.728]], "Al–C": [[1.938, 1.971], [1.937, 1.969]]}, "angles_free_and_adsorbed_deg": {"at its bonded Al": [[116.2, 117.1, 126.7], [111.3, 111.8, 119.5]]}, "largest_move_in_the_slab_but_for_H_ang": {"Cu": 0.08}, "shortest_distance_to_its_periodic_images_ang": 4.85}, "parts_of_the_energy_eV": {"straining_the_slab": 0.03, "straining_the_adsorbate": 0.4, "between_its_periodic_images_without_the_slab": -0.01, "joining_the_two_in_those_shapes": -1.48}, "rVV10's_term_within_the_whole_eV": -0.39, "bader_charges_e": {"net_on_the_adsorbate's_atoms": -0.01, "at_its_closest_bonds_before_and_after": {"adsorbate Al (which had bonds to 2 C and 1 F)": [2.41, 2.35], "adsorbate F (which had bonds to 1 Al)": [-0.89, -0.88], "surface Cu": [-0.03, -0.16]}}, "dipole_of_the_free_adsorbate_debye": 1.9, "work_function_clean_and_covered_eV": [4.93, 4.85], "d_band_centre_of_the_clean_site_from_the_fermi_level_eV": {"Cu": -2.6}, "structure": {"about": "In Å, from the slab's nearest atom, with z along the outward normal.", "cell_ang": [[10.07, 0.0, 0.0], [-5.035, 8.721, 0.0], [0.0, 0.0, 27.0]], "adsorbate": ["Al -1.49 -0.88 2.24", "C -1.26 -2.70 2.96", "H -1.08 -2.56 4.04", "H -0.40 -3.25 2.57", "H -2.15 -3.32 2.85", "C -2.95 0.26 2.94", "H -2.73 0.36 4.01", "H -3.93 -0.20 2.84", "H -3.00 1.27 2.53", "F 0.00 -0.02 2.17"], "nearest_atoms_of_the_slab": ["Cu 0.00 0.00 0.00", "Cu -1.29 -2.19 -0.07", "Cu -2.54 -0.02 -0.06", "Cu -3.79 2.18 -0.10", "Cu -0.01 -4.37 -0.09", "Cu -5.05 0.00 -0.09", "Cu -2.53 -4.37 -0.08", "Cu -1.27 2.20 -0.10", "Cu 1.26 -2.20 -0.10", "Cu 2.52 -0.01 -0.09", "Cu 1.25 2.19 -0.09", "Cu -3.79 -2.19 -0.08"]}}, "as_the_other_functionals_relaxed_it": {"rev-vdW-DF2": {"lattice_longer_by_percent": 1.3, "bond_from_its_Al_to_Cu_ang": 2.75}, "vdW-DF2": {"lattice_longer_by_percent": 5.4, "binding": "Its F is near enough to the surface's Cu for a long or partial bond.", "distance_from_its_F_to_Cu_ang": 2.54}}, "orbital_levels_from_the_vacuum_eV": {"about": "An empty level within 1.2 eV of the vacuum is left out.", "r²SCAN+rVV10": {"free_adsorbate": {"highest_filled": -6.87}}}, "runs_below": "They are those on the slab with its adsorbate, and any that ran out of memory. The references' had like inputs, and are left out with their warnings. The first steps were stopped after six on purpose, which the DFT code can call a failure.", "run_times": ["relaxations with a learned potential, and not DFT (74 atoms): 24 s on one shared H100.", "search for poses with the learned potential PET-MAD-S 1.6.0 and D3 (74 atoms): 1,080 s on 16 vCPUs (AMD EPYC).", "r²SCAN+rVV10 first steps from several poses in the DFT code, 3 runs (74 atoms): 553 to 1,149 s each on 8 vCPUs (AMD EPYC).", "r²SCAN+rVV10 relaxation, 4 runs (74 atoms): 101 to 1,001 s each on 8 vCPUs (AMD EPYC, Intel Xeon).", "r²SCAN+rVV10 single point (74 atoms): 668 s on 16 vCPUs (AMD EPYC).", "rev-vdW-DF2 relaxation (74 atoms): 169 s on 8 vCPUs (AMD EPYC).", "rev-vdW-DF2 single point (74 atoms): 96 s on 16 vCPUs (AMD EPYC).", "vdW-DF2 relaxation (74 atoms): 398 s on 8 vCPUs (AMD EPYC).", "vdW-DF2 single point (74 atoms): 171 s on 16 vCPUs (AMD EPYC)."]}